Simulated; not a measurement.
{"material": "Tl(0001) on B-ended W₂B(001) (CuAl₂ structure)", "family": "metal films on borides", "design": {"metal": "Tl(0001)", "substrate": "W2B(001):B"}, "interface": "Tl(0001) on B-ended W₂B(001) (CuAl₂ structure)", "metal_structure": "hcp", "model": "A clean film on a clean face, at 0 K. It is strained to a common cell with at least six of its atoms to a layer, and never to a smaller one or a multiple of that, even where the two lattices match, so it usually meets the face at many different sites. The work of adhesion is the work to part them, or twice the metal's surface energy if that is less. The contact angle follows from it by the Young–Dupré equation.", "method": "r²SCAN+rVV10 with PAW at 450 eV, in the DFT code. The learned potential PET-MAD searched for the face's reconstruction and the film's placing, and DFT relaxed the lowest that it found, with the ceramic's lower half held and the film's outer layers rigid. There is no dipole correction. Each material's crystal and surface energy, and an insulator's band edges, were calculated once beforehand, and aren't among this design's timed runs.", "check_against_measurements": {"summary": "The work of adhesion was compared with published wetting, mostly read at second hand (Samsonov 1973, Passerone 2006 and 2007, and others). Nearly all is of liquid drops, whose works were divided by 0.78, the median ratio of the liquids' measured tensions to the calculated surface energies. On 18 pairs, changes were 1.21 J/m² off, against 1.36 for predicting none. All 18 were calculated to wet fully, though 13 were measured at over 90°, perhaps on oxidised faces. Each value is then twice the metal's surface energy, whatever the substrate. With one disputed pair, Cu on TiB₂, the method is no better than predicting no change. The height is unchecked. Those pairs are all on TiB₂, ZrB₂ and HfB₂, so the other borides are unchecked, as are films of Sb, Bi and compounds.", "properties": {"work of adhesion": {"bar": "missed, with an error in a change of 1.21 J/m² where at most 0.45 was allowed, and 55% of signs right where 80% were needed", "least_change_taken_as_resolved": "1.3 J/m²"}}}, "warnings": ["This face's ending names its highest atoms, or an ionic crystal's highest cation, which needn't make up its whole outer plane.", "To fit the cell, the film is strained by over 7% in one direction, far more than a thick film would hold. The work to part is that strained film's, while the metal's surface energy, which sets the contact angle and caps the work of adhesion, is the unstrained one."], "work_of_adhesion_J_per_m2": 0.94, "work_to_part_J_per_m2": 1.44, "work_to_part_before_sides_relax_J_per_m2": 1.58, "work_to_part_by_PET_MAD_J_per_m2": 1.11, "given_back_as_sides_relax_J_per_m2": {"film": 0.13, "ceramic": 0.01}, "contact_angle_degrees": 0, "metal_surface_energy_J_per_m2": 0.47, "ceramic_surface_energy_mean_of_both_faces_J_per_m2": 3.58, "first_layer_above_highest_ceramic_atom_angstrom": 2.16, "first_layer_to_nearest_ceramic_atom": {"Tl–W": {"least_angstrom": 3.02, "mean_angstrom": 3.08, "film_atoms": 6, "film_atoms_near_the_least": 6, "near_means_within_angstrom": 0.35}, "Tl–B": {"least_angstrom": 2.7, "mean_angstrom": 2.78, "film_atoms": 6, "film_atoms_near_the_least": 6, "near_means_within_angstrom": 0.35}}, "in_the_top_angstrom_of_a_cell_of_the_bare_face": "2 B and 4 W", "area_angstrom2": 61.6, "film_principal_strains": [0.0606, -0.0815], "angle_as_laid_between_film_shortest_in_plane_bond_and_face_shortest_repeat_degrees": 0.0, "k_mesh": [5, 3, 1], "crystals": ["W₂B is indexed in I4/mcm, with a = 5.551 Å, c = 4.748 Å, as DFT relaxed it. It started from the Crystallography Open Database's entry 1511333, which PET-MAD relaxed first."], "structure_relaxed_by_PET_MAD": {"cell_angstrom": [[5.551, 0.0, 0.0], [0.0, 11.102, 0.0], [0.0, 0.0, 29.626]], "elements": ["W", "W", "W", "W", "W", "W", "W", "W", "B", "B", "B", "B", "W", "W", "W", "W", "W", "W", "W", "W", "B", "B", "B", "B", "W", "W", "W", "W", "W", "W", "W", "W", "B", "B", "B", "B", "W", "W", "W", "W", "W", "W", "W", "W", "B", "B", "B", "B", "Tl", "Tl", "Tl", "Tl", "Tl", "Tl", "Tl", "Tl", "Tl", "Tl", "Tl", "Tl", "Tl", "Tl", "Tl", "Tl", "Tl", "Tl", "Tl", "Tl", "Tl", "Tl", "Tl", "Tl"], "positions_angstrom": [[4.522, 1.905, 5.502], [4.522, 7.456, 5.502], [1.036, 3.651, 5.5], [1.036, 9.202, 5.5], [1.902, 1.037, 5.5], [1.902, 6.588, 5.5], [3.643, 4.522, 5.502], [3.643, 10.073, 5.502], [2.777, 2.777, 6.728], [2.777, 8.328, 6.728], [0.0, 0.002, 6.361], [0.0, 5.552, 6.361], [1.798, 4.615, 7.799], [1.798, 10.165, 7.799], [3.756, 0.938, 7.797], [3.756, 6.488, 7.797], [4.614, 3.754, 7.798], [4.614, 9.304, 7.798], [0.937, 1.797, 7.798], [0.937, 7.348, 7.798], [0.0, 0.0, 9.002], [0.0, 5.551, 9.002], [2.775, 2.775, 9.002], [2.775, 8.326, 9.002], [4.61, 1.843, 10.194], [4.595, 7.389, 10.212], [0.949, 3.718, 10.204], [0.941, 9.26, 10.201], [1.844, 0.948, 10.195], [1.833, 6.5, 10.21], [3.713, 4.612, 10.205], [3.712, 10.157, 10.203], [2.778, 2.78, 11.396], [2.768, 8.327, 11.41], [0.003, -0.001, 11.378], [-0.003, 5.554, 11.394], [1.828, 4.6, 12.581], [1.831, 10.167, 12.56], [3.728, 0.947, 12.547], [3.705, 6.498, 12.578], [4.615, 3.714, 12.558], [4.596, 9.282, 12.575], [0.957, 1.827, 12.555], [0.928, 7.387, 12.577], [0.008, 0.008, 13.309], [-0.014, 5.547, 13.312], [2.796, 2.763, 13.317], [2.75, 8.338, 13.325], [7.112, 6.283, 15.453], [4.035, 4.438, 15.473], [6.916, 9.85, 15.536], [4.371, 7.973, 15.462], [6.716, 13.734, 15.511], [4.021, 11.743, 15.528], [4.018, 6.344, 18.43], [6.763, 4.503, 18.406], [4.011, 10.027, 18.468], [6.806, 8.18, 18.51], [3.971, 13.74, 18.521], [6.756, 11.879, 18.519], [6.301, 6.339, 21.368], [3.526, 4.488, 21.368], [6.301, 10.039, 21.368], [3.526, 8.189, 21.368], [6.301, 13.74, 21.368], [3.526, 11.889, 21.368], [2.6, 6.339, 24.126], [5.376, 4.488, 24.126], [2.6, 10.039, 24.126], [5.376, 8.189, 24.126], [2.6, 13.74, 24.126], [5.376, 11.889, 24.126]]}, "structure_relaxed_by_DFT": {"cell_angstrom": [[5.551, 0.0, 0.0], [0.0, 11.102, 0.0], [0.0, 0.0, 29.626]], "elements": ["W", "W", "W", "W", "W", "W", "W", "W", "B", "B", "B", "B", "W", "W", "W", "W", "W", "W", "W", "W", "B", "B", "B", "B", "W", "W", "W", "W", "W", "W", "W", "W", "B", "B", "B", "B", "W", "W", "W", "W", "W", "W", "W", "W", "B", "B", "B", "B", "Tl", "Tl", "Tl", "Tl", "Tl", "Tl", "Tl", "Tl", "Tl", "Tl", "Tl", "Tl", "Tl", "Tl", "Tl", "Tl", "Tl", "Tl", "Tl", "Tl", "Tl", "Tl", "Tl", "Tl"], "positions_angstrom": [[4.522, 1.905, 5.502], [4.522, 7.456, 5.502], [1.036, 3.651, 5.5], [1.036, 9.202, 5.5], [1.902, 1.037, 5.5], [1.902, 6.588, 5.5], [3.643, 4.522, 5.502], [3.643, 10.073, 5.502], [2.777, 2.777, 6.728], [2.777, 8.328, 6.728], [0.0, 0.002, 6.361], [0.0, 5.552, 6.361], [1.798, 4.615, 7.799], [1.798, 10.165, 7.799], [3.756, 0.938, 7.797], [3.756, 6.488, 7.797], [4.614, 3.754, 7.798], [4.614, 9.304, 7.798], [0.937, 1.797, 7.798], [0.937, 7.348, 7.798], [0.0, 0.0, 9.002], [0.0, 5.551, 9.002], [2.775, 2.775, 9.002], [2.775, 8.326, 9.002], [4.601, 1.831, 10.191], [4.593, 7.375, 10.2], [0.957, 3.728, 10.197], [0.951, 9.27, 10.195], [1.831, 0.954, 10.19], [1.825, 6.504, 10.202], [3.724, 4.601, 10.201], [3.722, 10.145, 10.192], [2.779, 2.778, 11.369], [2.775, 8.324, 11.375], [0.002, -0.0, 11.346], [-0.0, 5.552, 11.365], [1.828, 4.591, 12.56], [1.826, 10.157, 12.545], [3.736, 0.953, 12.544], [3.721, 6.507, 12.568], [4.608, 3.716, 12.552], [4.59, 9.288, 12.552], [0.966, 1.82, 12.545], [0.944, 7.383, 12.558], [0.006, 0.005, 13.314], [-0.004, 5.546, 13.313], [2.793, 2.766, 13.327], [2.759, 8.341, 13.324], [7.098, 6.284, 15.442], [4.026, 4.485, 15.467], [6.925, 9.873, 15.522], [4.363, 8.035, 15.469], [6.681, 13.739, 15.492], [3.988, 11.83, 15.541], [3.997, 6.279, 18.415], [6.759, 4.469, 18.398], [4.003, 9.973, 18.422], [6.782, 8.127, 18.412], [3.973, 13.692, 18.416], [6.759, 11.868, 18.408], [6.312, 6.34, 21.226], [3.537, 4.49, 21.226], [6.312, 10.041, 21.226], [3.537, 8.19, 21.226], [6.312, 13.741, 21.226], [3.537, 11.891, 21.226], [2.612, 6.34, 23.985], [5.387, 4.49, 23.985], [2.612, 10.041, 23.985], [5.387, 8.19, 23.985], [2.612, 13.741, 23.985], [5.387, 11.891, 23.985]]}, "work_of_adhesion_is_capped": "The calculated work to part is larger than the metal's own work of cohesion, so the work of adhesion is the latter. The work to part is the interface's, and a margin of under about 0.1 J/m² doesn't settle which would break first.", "run_times": ["search of a film's placings with PET-MAD (72 atoms): 59 s on 16 vCPUs (AMD EPYC).", "r²SCAN+rVV10 relaxation of a slab, 5 runs (24 to 72 atoms): 53 to 108 s each on 16 vCPUs (AMD EPYC)."]}